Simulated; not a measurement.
{"formula": "RbK2Au3Sb2", "space_group": "R-3m", "property": "Bader charges", "method": {"name": "r²SCAN+rVV10, with Bader's analysis of the density", "program": "our DFT code", "known_error": "In our tests on over 100 crystals, our DFT code's and VASP's mean charges of an element differed by 0.01 e in the median, and by about 0.3 e at most, in perchlorates, where our DFT code's match a calculation with all the electrons."}, "notes": ["A Bader charge is not an oxidation state: in a salt it's usually smaller, and in an alloy it also counts how the atoms share the space.", "Our own script averages the atoms' charges, and gives any maximum of the density on a bond between two like atoms of a non-metal or metalloid to those atoms.", "The values leave out spin–orbit coupling.", "The remaining notes are on the crystal's structure and ground state.", "Without spin–orbit coupling, a narrow gap in r²SCAN+rVV10 of a compound of Sb, Te, Hg or Tl can be too wide as well as too narrow.", "With spin–orbit coupling a gap in r²SCAN+rVV10 is usually too narrow, so it needn't be nearer the real one than the gap without."], "structure": {"cell": {"a": 6.213, "c": 21.608}, "sites": [["Rb", "3a", 0, 0, 0], ["K", "6c", 0, 0, 0.4205], ["Au", "9d", 0.5, 0, 0.5], ["Sb", "6c", 0, 0, 0.2586]], "relaxed_in": "r²SCAN+rVV10", "starting_structure": "a calculated one from the Open Quantum Materials Database"}, "values": {"mean_charges_e": {"Rb": 0.77, "K": 0.77, "Au": -0.51, "Sb": -0.39}, "mean_basin_volumes_Å3": {"Rb": 30.2, "K": 21.2, "Au": 29.1, "Sb": 40.5}}, "ground_state": {"method": "r²SCAN+rVV10", "program": "our DFT code", "energy_above_hull_meV_per_atom": 0, "magnetic_order": "none"}, "run_times": {"this_property": ["Our DFT code, r²SCAN+rVV10 single point with Bader charges (8 atoms, 196 k-points): 26 s on 4 vCPUs (Intel Xeon)."]}}